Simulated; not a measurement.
{"material": "amorphous Ni₅₄Ta₄₀P₆", "nominal_atomic_percent": {"Ni": 54.0, "P": 6.0, "Ta": 40.0}, "how_its_cells_were_made": "The learned potential PET-MAD-S 1.6 cooled 6 melts of about 100 atoms (starting temperature 2400 to 2600 K) at 27 to 28 K/ps, with its pressure corrected to DFT's, to 45% of their starting temperature, and then to 300 K in a few ps. VASP, in r²SCAN at one k-point, without spin, then relaxed each glass's atoms and volume at 0 K. So fast a quench leaves more disorder than a real glass has, and the composition may really crystallise or unmix.", "cells": 6, "density": {"method": "The volume that VASP's r²SCAN gave after the learned potential's quench.", "known_error": "Against 31 measured amorphous metals it was 3% high on average, and its root-mean-square error in a change was 9%.", "g_per_cm3": 12.9}, "resistivity": {"method": "Calculated by the Kubo–Greenwood formula, in r²SCAN without spin, by our plane-wave PAW DFT code, at 500 eV on a shifted 3×3×3 mesh. The formula's delta function is broadened to a half-width of 0.1 eV at 1/e of its height. The cells' conductivities are averaged over the axes and then over the cells. The structure is VASP's relaxed one, with no thermal motion, so the temperature enters only by the Fermi function. Spin–orbit coupling, localisation beyond the cell, and a real sample's impurities, voids and surfaces are left out.", "known_error": "It narrowly missed our bar on 93 measured amorphous metals with under 40% of Mn, Fe and Co. It was about 10% low on average, and the root-mean-square error of the logarithm was 26% (32% among films), against 53% for one constant. By a split made afterwards, the 71 that are based on transition metals give 21% against 28%, with 83% of clearly different pairs in the right order, where our bar is 85%. All ten that measure over 300 µΩ cm came out at 0.4 to 0.7 of that. Only one of the 93 held nitrogen, and none was a boride or phosphide of an early transition metal.", "numerical_tests": "In tests on other cells, a 4×4×4 mesh moved seven resistivities by −2 to +7%. In PBEsol, 200 atoms moved three glasses' by about 1%, and raised a better conductor's by 19%. Our own sum on VASP's matrix elements agreed within 3% in three cells, in r²SCAN and PBEsol.", "cautions": ["Some of these results are doubtful; see the notes after them."], "at_300_k_microohm_cm": 170.0, "its_standard_error_over_the_cells": 4.0, "by_cell_microohm_cm": {"1": 156.0, "2": 181.0, "3": 185.0, "4": 166.0, "5": 168.0, "6": 167.0}, "at_other_broadenings_microohm_cm": {"0.05 eV": 177.0, "0.2 eV": 167.0, "0.4 eV": 160.0}, "notes_on_the_results": {"cautions": ["In cells 1 and 6, Bragg reflections are stronger than in most of our glasses, and such partial order can lower the resistivity.", "In cells 2 and 3, the program found no broadening at which the conductivity is level at 300 K.", "Among the checked alloys that were calculated at 100 to 200 µΩ cm, one constant did as well as this method (22%), so a small difference from another such alloy may not be real."]}}, "thermal_conductivity": {"method": "The electrons' part is from the same Kubo–Greenwood sums, in r²SCAN without spin, by our plane-wave PAW DFT code. The vibrations' part is by the harmonic theory of Allen and Feldman, in r²SCAN without spin, by our plane-wave PAW DFT code. That relaxed the atoms of cells 1 and 2 again, and found the force constants by perturbation theory, at 500 eV and Γ with the levels smeared by 0.2 eV. They were interpolated to 4×4×4 wavevectors, and the theory's delta function was given a standard deviation of 0.54 meV. The structure is frozen at every temperature. Anharmonicity and the long free paths of sound waves are left out.", "known_error": "It failed our check on 17 totals from laboratories, with a root-mean-square error of the logarithm of 44%, against 42% for a guess from one resistivity for all. Without one paper's three Fe–Sn films, whose values are indirect, those are 27 and 39%. By a split made afterwards, the seven non-magnetic ones, all bulk glasses of Zr or Pd, give 9 and 15%, but are too few to judge by. The electrons' part has the resistivity's error. In five non-magnetic glasses the vibrations' part was 0.4 to 0.8 of what the measured total leaves after the Wiedemann–Franz law. Only room temperature was compared.", "total_at_300_k_w_per_m_k": 4.85, "electrons_part_at_300_k_w_per_m_k": 4.32, "their_lorenz_number_v2_per_k2": 2.45e-08, "vibrations_part_at_300_k_w_per_m_k": 0.53, "total_by_temperature_w_per_m_k": {"100 K": 1.86, "150 K": 2.64, "200 K": 3.39, "250 K": 4.12, "300 K": 4.85, "400 K": 6.31, "500 K": 7.78, "600 K": 9.25}}, "thermopower": {"method": "The same Kubo–Greenwood sums, in r²SCAN without spin, by our plane-wave PAW DFT code.", "known_error": "It isn't converged in the mesh or the broadening, and halving or doubling that flipped its sign in about a third of 270 alloys. In three papers' nine glasses, eight of them based on Ca or Ga, its sign was right, and its root-mean-square error was 4 µV/K, against 6 for guessing zero. It didn't follow their changes with composition.", "at_300_k_microvolt_per_k": 0.5, "its_standard_error_over_the_cells": 1.0, "at_other_broadenings_microvolt_per_k": {"0.05 eV": 1.3, "0.2 eV": 0.3}}, "density_of_states": {"method": "Our sums over the same levels, in r²SCAN without spin, by our plane-wave PAW DFT code, each broadened by exp(−x²/s²) with s = 0.15 eV, and counting both spins.", "known_error": "It wasn't checked against measurements. A measured Sommerfeld coefficient is larger than the bare one, by the electrons' coupling to vibrations and spins.", "at_the_fermi_level_per_ev_and_atom": 0.76, "bare_sommerfeld_coefficient_mj_per_k2_and_mole_of_atoms": 1.8, "by_depth_below_the_fermi_level_per_ev_and_atom": {"0.5 eV": 0.89, "1 eV": 1.2, "1.5 eV": 1.66, "2 eV": 1.81, "2.5 eV": 1.86, "3 eV": 1.91, "3.5 eV": 1.56, "4 eV": 1.01, "4.5 eV": 0.88, "5 eV": 0.56, "5.5 eV": 0.34, "6 eV": 0.28, "6.5 eV": 0.25, "7 eV": 0.22, "7.5 eV": 0.17, "8 eV": 0.11}}, "thermodynamics": {"method": "Our harmonic sums over the modes of cells 1 and 2, in r²SCAN without spin, by our plane-wave PAW DFT code, at constant volume and with no part for electrons or spins.", "known_error": "They weren't checked against measurements. They leave out anharmonicity, expansion, the glass transition and the configurational entropy.", "heat_capacity_j_per_g_k": {"100 K": 0.147, "150 K": 0.185, "200 K": 0.204, "250 K": 0.214, "300 K": 0.22, "400 K": 0.227, "500 K": 0.23, "600 K": 0.231}, "vibrational_entropy_at_300_k_j_per_k_and_mole_of_atoms": 33.9, "zero_point_energy_mev_per_atom": 32.0}, "run_times": ["r²SCAN ground state and Kubo–Greenwood sums in our DFT code, 6 runs (100 atoms): 299 to 349 s each on 16 vCPUs (AMD EPYC).", "r²SCAN relaxation, perturbation theory and Allen–Feldman sums in our DFT code, 2 runs (100 atoms): 913 to 939 s each on 16 vCPUs (AMD EPYC)."]}